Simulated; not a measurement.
{"case": "Ge in place of Si at the interface of CoSi₂(001) on Si(001), with half a plane of Co", "method": "The results below are calculated by density functional theory, and not measured. Each follows the name of its functional. The learned potential PET-MAD relaxed 236 starting structures. From its lowest, r²SCAN in our DFT code (PAW, 500 eV, Gaussian smearing of 0.1 eV) relaxed 18 to 0.02 eV/Å on a shifted 3×3 k-mesh, and gave the listed sites' values on 6×6. The slab has a dipole correction. Its two ends are held, at the distance that PET-MAD's relaxation or else the clean cell gave, unless r²SCAN's stress across it was over 0.3 GPa and so reset that. HSE06, also in our DFT code, ran on the whole cell at r²SCAN's structures. Its value is its difference from r²SCAN on 4×4, added to r²SCAN's. Taking that on 3×3 instead moves the energies and shifts that are given by up to 0.01 eV. For 4 of HSE06's sites our DFT code warned that a state with a gap or unpaired electrons might lie lower, which wasn't pursued. Band edges are the bulk crystal's in the same functional, placed in the cell by the potential at its atoms. For the lower density, only each region's lowest site, and any undistorted rival of a distorted one, were relaxed again by r²SCAN in a wider cell, with spin where they had it and values on 3×3. The meshes leave a change of under about 0.03 eV between the densities unresolved. A site has spin only where a moment is given. Nothing has spin–orbit coupling.", "check_against_measurements": "This method failed its check against measurements: r²SCAN missed 14 segregation and partition energies at silicides and germanides by 0.46 eV (root mean square), against 0.28 eV for guessing zero, though nearly all of those rest on one study each and about half weren't at equilibrium. Its shifts at the lowest site missed 22 measured changes in the effective barrier, mostly at unknown densities of dopant, by 0.26 eV, against 0.29 eV for guessing no change, and had the right sign for only 11 of the 15 that were 0.1 eV or more. No measurement tested the segregation energy from the semiconductor's interior, which site is lowest, the barriers themselves, or any value in HSE06 or at the lower density.", "numerical_checks": "In 24 cases at contacts, r²SCAN single points in VASP came within 0.08 eV of our DFT code's for one segregation energy each and any shift, and a finer k-mesh moved those by up to 0.04 eV. A longer search found no lower site for that energy but for a form of Se in Si that only a dense sheet can take. A slab thinner by a fifth moved four dopants' energies at one contact by up to 0.07 eV from the semiconductor's interior and 0.13 eV from the metal's.", "limits": "This is one ordered interface at 0 K, with one dopant atom in each cell. It has no steps, dislocations, vacancies, clusters or second phases, which can dominate a real sample, and nothing tests whether so much of the dopant would dissolve.", "interface": "Calculated figures here are r²SCAN's, unless another method is named. CoSi₂ (fluorite type, space group Fm-3m, with a = 5.32 Å before straining) is laid with its (001) face on Si(001), and its [1 0 0] direction along the semiconductor's [1 0 0]. The semiconductor has r²SCAN's own lattice, and the contact is strained to fit it, by +2.4% both along that direction and across it. That leaves it under a mean tension of 3.8 GPa, which a relaxed film lacks. That stress lowers a dopant's energy inside the contact by about 0.12 eV for each 5 Å³ that it adds, and does the opposite for one that shrinks the crystal. The Si ends in a plane of 4 Si, with 2 bonds between those atoms. The next plane has 2 Co, and the one over it 8 Si. The bonds from the semiconductor to the contact, up to 1.2 times the sum of the covalent radii, are 6 Si–Co of 2.31 to 2.32 Å and 4 Si–Si of 2.37 to 2.48 Å. The slab has 30 Å of the semiconductor under 14 Å of the contact. The contact's far face is held on the strained crystal's sites, and is bare. Hydrogen closes every bond of the semiconductor's far face. The learned potential PET-MAD searched over where each crystal ends and how the two lie, with single atoms of Co and Si added or removed, and r²SCAN relaxed 10 of its lowest structures. The lowest of those was taken. Short anneals with that potential then found no lower arrangement of the same atoms. The search may have missed a lower structure, and kept only abrupt ones, so any mixing or further reaction of the two crystals is left out. The structure wasn't compared with a measured one.", "definitions": "The segregation energy is that of the cell with Ge on the lowest site found at the interface, less that with it on the lowest found in one side's interior, both in place of Si. It is negative where the dopant prefers the interface, which reaches from about 3.8 Å under the boundary to 3.8 Å over it. The boundary is the height at which Si, below, meets CoSi₂. The energies in sites count from that lowest site at the interface. Every cell is neutral and has one dopant, so in an interior too the dopants form a sheet. Its carriers can pass to the other side, 1 to 2 nm away, so that reference isn't a bulk crystal's at a set Fermi level. The shift is the doped cell's barrier for electrons less the clean cell's, from the electrostatic potential at the deep atoms of each side, so that it includes any band bending in the first 1 to 2 nm. The barrier for holes changes by as much the other way. A barrier lies between the Fermi level and a band edge of bulk Si, and is negative where the Fermi level is in that band. Ge was also tried in place of Co or as an interstitial, with DFT only where the potential put that near the lowest. Sites that replace different atoms are compared at the chemical potentials that the crystals Si and CoSi₂ set.", "warnings": ["In r²SCAN the fit leaves CoSi₂ under a mean tension of 3.8 GPa, which can move a misfitting dopant's energy there by tenths of an eV from a relaxed film's."], "dopant_density_in_1e14_per_cm2": 1.69, "segregation_energy_eV": {"from the interior of Si": {"r2SCAN": -0.02, "HSE06": -0.02}, "from the interior of CoSi₂": {"r2SCAN": -0.68, "HSE06": -0.61}}, "electron_barrier_shift_eV": {"r2SCAN": -0.01, "HSE06": -0.01}, "lowest_site_at_the_interface": {"relaxed_in": "r2SCAN", "place": "the third atomic layer of Si", "sort": "in place of Si", "height_over_the_boundary_A": -3.1, "neighbours": "4 Si at 2.39 to 2.40 Å", "replaces_atom": 86}, "partition_energy_eV": {"inside CoSi₂ less inside Si": {"r2SCAN": 0.66, "HSE06": 0.59}}, "barriers_eV": {"r2SCAN": {"clean": {"for electrons": 0.59, "for holes": 0.19}, "doped": {"for electrons": 0.58, "for holes": 0.2}}, "HSE06": {"clean": {"for electrons": 0.81, "for holes": 0.35}, "doped": {"for electrons": 0.8, "for holes": 0.36}}}, "at_a_lower_density_in_r2SCAN": {"dopant_density_in_1e14_per_cm2": 0.84, "segregation_energy_eV": {"from the interior of Si": -0.02, "from the interior of CoSi₂": -0.69}, "electron_barrier_shift_eV": 0.0, "neighbours_at_the_interface": "4 Si at 2.39 to 2.41 Å"}, "sites": [{"relaxed_in": "r2SCAN", "place": "the interior of Si", "sort": "in place of Si", "height_over_the_boundary_A": -14.0, "neighbours": "4 Si at 2.39 Å", "replaces_atom": 54, "counts_as_the_interface": false, "energy_eV": {"r2SCAN": 0.02, "HSE06": 0.02}}, {"relaxed_in": "r2SCAN", "place": "the seventh atomic layer of Si", "sort": "in place of Si", "height_over_the_boundary_A": -8.6, "neighbours": "4 Si at 2.39 to 2.40 Å", "replaces_atom": 58, "counts_as_the_interface": false, "energy_eV": {"r2SCAN": 0.01}}, {"relaxed_in": "r2SCAN", "place": "the third atomic layer of Si", "sort": "in place of Si", "height_over_the_boundary_A": -3.3, "neighbours": "4 Si at 2.38 to 2.41 Å", "replaces_atom": 80, "counts_as_the_interface": true, "energy_eV": {"r2SCAN": 0.03}, "electron_barrier_shift_eV": {"r2SCAN": -0.02}}, {"relaxed_in": "r2SCAN", "place": "the third atomic layer of Si", "sort": "in place of Si", "height_over_the_boundary_A": -3.1, "neighbours": "4 Si at 2.39 to 2.40 Å", "replaces_atom": 86, "counts_as_the_interface": true, "energy_eV": {"r2SCAN": 0.0, "HSE06": 0.0}, "electron_barrier_shift_eV": {"r2SCAN": -0.01, "HSE06": -0.01}}, {"relaxed_in": "r2SCAN", "place": "the second atomic layer of Si", "sort": "in place of Si", "height_over_the_boundary_A": -1.8, "neighbours": "4 Si at 2.38 to 2.40 Å", "replaces_atom": 87, "counts_as_the_interface": true, "energy_eV": {"r2SCAN": 0.01, "HSE06": 0.01}, "electron_barrier_shift_eV": {"r2SCAN": -0.01, "HSE06": -0.01}}, {"relaxed_in": "r2SCAN", "place": "the first atomic layer of Si", "sort": "in place of Si", "height_over_the_boundary_A": -0.6, "neighbours": "4 Si at 2.38 to 2.47 Å", "replaces_atom": 82, "counts_as_the_interface": true, "energy_eV": {"r2SCAN": 0.02}, "electron_barrier_shift_eV": {"r2SCAN": -0.01}}, {"relaxed_in": "r2SCAN", "place": "the interior of CoSi₂", "sort": "in place of Si", "height_over_the_boundary_A": 9.6, "neighbours": "4 Co at 2.36 Å and 2 Si at 2.64 to 2.65 Å", "replaces_atom": 139, "counts_as_the_interface": false, "energy_eV": {"r2SCAN": 0.68, "HSE06": 0.61}}], "change_in_an_electrons_potential_energy": {"about": "In r²SCAN, with the dopant on that lowest site: the median over the other atoms in slices of 4 Å, against the deep atoms of Si.", "height_over_the_boundary_A": [-30, -26, -22, -18, -14, -10, -6, -2, 2, 6, 10, 13], "eV": [0.0, 0.0, 0.0, 0.0, 0.0, 0.0, 0.0, 0.01, 0.01, 0.01, 0.01, 0.01]}, "structures": {"about": "Cartesian positions in Å, both relaxed in r²SCAN. The doped one has the lowest site at the interface, and began from PET-MAD's relaxed structure. Atoms count from 1.", "cell": [[7.6993, 0.0, 0.0], [0.0, 7.6993, 0.0], [0.0, 0.0, 59.4562]], "boundary_z": 38.17, "held_atoms": [1, 2, 9, 10, 17, 18, 25, 26, 33, 34, 35, 36, 37, 38, 39, 40, 144, 145, 146, 152, 153, 154, 160, 161, 162, 168, 169, 170], "clean": ["Si 3.557 3.856 7.873", "Si 3.905 5.781 9.158", "Si 5.825 1.931 10.518", "Si 5.788 3.856 11.878", "Si 0.014 0.006 13.238", "Si 0.016 1.931 14.600", "Si 1.941 5.781 15.961", "Si 1.941 0.007 17.323", "Si 3.557 0.006 7.874", "Si 3.905 1.931 9.159", "Si 5.825 5.781 10.518", "Si 5.788 0.006 11.878", "Si 0.014 3.856 13.239", "Si 0.016 5.781 14.600", "Si 1.941 1.931 15.961", "Si 1.941 3.856 17.321", "Si 7.406 3.856 7.874", "Si 0.055 5.781 9.159", "Si 1.976 1.931 10.518", "Si 1.939 3.856 11.878", "Si 3.863 0.007 13.238", "Si 3.866 1.931 14.600", "Si 5.791 5.781 15.961", "Si 5.790 0.007 17.323", "Si 7.406 0.007 7.874", "Si 0.055 1.931 9.159", "Si 1.976 5.781 10.518", "Si 1.939 0.006 11.878", "Si 3.863 3.856 13.239", "Si 3.866 5.781 14.600", "Si 5.791 1.931 15.961", "Si 5.790 3.856 17.321", "H 2.083 3.855 7.671", "H 4.123 3.855 6.500", "H 2.083 0.006 7.673", "H 4.122 0.007 6.500", "H 0.273 3.855 6.500", "H 5.933 3.857 7.672", "H 5.933 0.007 7.671", "H 0.273 0.007 6.500", "Si 3.866 3.856 18.682", "Si 3.866 5.780 20.045", "Si 5.790 1.933 21.406", "Si 5.790 3.856 22.771", "Si 0.016 0.007 24.124", "Si 0.016 1.927 25.491", "Si 1.940 5.788 26.851", "Si 1.940 0.006 28.226", "Si 3.865 3.859 29.555", "Si 3.866 0.007 18.684", "Si 3.866 1.933 20.045", "Si 5.790 5.780 21.406", "Si 5.790 0.007 22.764", "Si 0.016 3.856 24.133", "Si 0.016 5.786 25.489", "Si 1.940 1.925 26.853", "Si 1.940 3.858 28.199", "Si 3.865 0.006 29.593", "Si 0.016 3.856 18.682", "Si 0.016 5.780 20.045", "Si 1.941 1.933 21.406", "Si 1.941 3.856 22.771", "Si 3.865 0.007 24.124", "Si 3.865 1.927 25.491", "Si 5.790 5.788 26.851", "Si 5.790 0.006 28.226", "Si 0.016 3.859 29.555", "Si 0.016 0.007 18.684", "Si 0.016 1.933 20.045", "Si 1.941 5.780 21.406", "Si 1.941 0.007 22.764", "Si 3.865 3.856 24.133", "Si 3.865 5.786 25.490", "Si 5.790 1.925 26.853", "Si 5.790 3.858 28.199", "Si 0.016 0.006 29.593", "Si 3.865 5.761 30.938", "Si 5.790 1.959 32.291", "Si 5.790 3.851 33.711", "Si 0.015 0.000 34.945", "Si 0.015 1.873 36.401", "Si 1.940 6.361 37.618", "Si 3.865 1.953 30.931", "Si 5.790 5.756 32.300", "Si 5.790 0.013 33.601", "Si 0.015 3.849 35.095", "Si 0.015 5.826 36.381", "Si 1.940 1.075 37.645", "Si 0.016 5.761 30.938", "Si 1.940 1.958 32.291", "Si 1.940 3.851 33.711", "Si 3.865 0.000 34.945", "Si 3.865 1.873 36.401", "Si 5.790 6.361 37.619", "Si 0.016 1.953 30.932", "Si 1.940 5.756 32.300", "Si 1.940 0.013 33.601", "Si 3.865 3.849 35.095", "Si 3.865 5.827 36.380", "Si 5.790 1.075 37.645", "Si 5.792 5.860 39.940", "Si 3.865 7.671 40.126", "Co 1.940 3.902 41.132", "Si 3.865 3.863 42.520", "Si 1.940 5.732 42.592", "Co 0.015 1.969 43.853", "Co 3.865 1.752 38.726", "Si 5.790 1.854 39.991", "Si 3.865 3.625 39.972", "Co 1.940 7.674 41.364", "Si 3.865 0.022 42.622", "Si 1.940 1.966 42.557", "Co 0.015 5.757 43.863", "Si 1.939 5.860 39.940", "Si 0.015 7.670 40.125", "Co 5.790 3.902 41.132", "Si 0.015 3.862 42.520", "Si 5.789 5.732 42.592", "Co 3.865 1.969 43.853", "Co 0.015 1.753 38.726", "Si 1.940 1.854 39.990", "Si 0.015 3.625 39.971", "Co 5.790 7.674 41.364", "Si 0.015 0.023 42.622", "Si 5.790 1.966 42.557", "Co 3.865 5.757 43.863", "Si 1.940 1.945 45.166", "Si 0.015 3.859 45.186", "Co 5.790 0.016 46.464", "Si 1.940 5.786 45.166", "Si 0.015 0.015 45.166", "Co 5.790 3.866 46.477", "Si 5.790 1.945 45.166", "Si 3.865 3.859 45.186", "Co 1.940 0.016 46.464", "Si 5.790 5.786 45.166", "Si 3.865 0.015 45.166", "Co 1.940 3.866 46.477", "Si 0.015 0.023 47.770", "Si 5.790 1.938 47.780", "Co 3.865 5.795 49.073", "Si 5.789 5.793 50.374", "Si 3.865 0.018 50.376", "Co 1.940 3.868 51.663", "Si 3.865 3.868 52.956", "Si 1.940 5.793 52.956", "Si 0.015 3.866 47.774", "Si 5.790 5.790 47.776", "Co 3.865 1.942 49.078", "Si 5.789 1.942 50.372", "Si 3.865 3.868 50.377", "Co 1.940 0.018 51.663", "Si 3.865 0.019 52.956", "Si 1.940 1.943 52.956", "Si 3.865 0.023 47.770", "Si 1.940 1.938 47.780", "Co 0.015 5.795 49.073", "Si 1.940 5.793 50.374", "Si 0.015 0.018 50.376", "Co 5.789 3.868 51.663", "Si 0.015 3.868 52.956", "Si 5.790 5.793 52.956", "Si 3.865 3.866 47.774", "Si 1.940 5.790 47.775", "Co 0.015 1.942 49.078", "Si 1.940 1.942 50.372", "Si 0.015 3.868 50.377", "Co 5.789 0.018 51.663", "Si 0.015 0.019 52.956", "Si 5.790 1.943 52.956"], "doped": ["Si 3.557 3.856 7.826", "Si 3.905 5.781 9.111", "Si 5.825 1.931 10.471", "Si 5.787 3.856 11.832", "Si 0.013 0.006 13.192", "Si 0.014 1.931 14.554", "Si 1.939 5.781 15.915", "Si 1.938 0.006 17.278", "Si 3.557 0.006 7.826", "Si 3.905 1.931 9.111", "Si 5.825 5.780 10.471", "Si 5.787 0.006 11.831", "Si 0.013 3.856 13.192", "Si 0.014 5.781 14.554", "Si 1.939 1.931 15.915", "Si 1.938 3.856 17.277", "Si 7.406 3.856 7.826", "Si 0.055 5.781 9.111", "Si 1.976 1.931 10.471", "Si 1.938 3.856 11.831", "Si 3.862 0.006 13.192", "Si 3.864 1.931 14.554", "Si 5.788 5.781 15.915", "Si 5.788 0.006 17.278", "Si 7.406 0.007 7.826", "Si 0.055 1.931 9.112", "Si 1.975 5.781 10.471", "Si 1.938 0.006 11.831", "Si 3.862 3.856 13.193", "Si 3.864 5.781 14.554", "Si 5.788 1.931 15.915", "Si 5.788 3.856 17.277", "H 2.083 3.855 7.624", "H 4.123 3.855 6.453", "H 2.083 0.006 7.626", "H 4.122 0.007 6.453", "H 0.273 3.855 6.453", "H 5.933 3.857 7.625", "H 5.933 0.007 7.624", "H 0.273 0.007 6.453", "Si 3.862 3.856 18.638", "Si 3.862 5.780 20.000", "Si 5.786 1.933 21.362", "Si 5.785 3.857 22.727", "Si 0.011 0.008 24.082", "Si 0.011 1.930 25.447", "Si 1.934 5.788 26.808", "Si 1.933 0.007 28.182", "Si 3.861 3.860 29.516", "Si 3.862 0.006 18.639", "Si 3.862 1.932 20.000", "Si 5.786 5.781 21.362", "Si 5.786 0.008 22.722", "Si 0.012 3.857 24.087", "Si 0.011 5.785 25.445", "Si 1.935 1.928 26.810", "Si 1.935 3.859 28.160", "Si 3.861 0.006 29.541", "Si 0.013 3.856 18.638", "Si 0.012 5.780 20.001", "Si 1.937 1.933 21.362", "Si 1.938 3.857 22.727", "Si 3.861 0.008 24.083", "Si 3.861 1.928 25.450", "Si 5.787 5.788 26.808", "Si 5.790 0.007 28.182", "Si 0.011 3.860 29.518", "Si 0.013 0.007 18.640", "Si 0.012 1.933 20.001", "Si 1.937 5.780 21.363", "Si 1.937 0.008 22.721", "Si 3.861 3.857 24.091", "Si 3.861 5.787 25.448", "Si 5.787 1.928 26.811", "Si 5.786 3.859 28.160", "Si 0.012 0.007 29.556", "Si 3.861 5.769 30.893", "Si 5.780 1.954 32.251", "Si 5.759 3.853 33.659", "Si 0.011 0.000 34.918", "Si 0.012 1.850 36.391", "Si 1.944 6.360 37.606", "Si 3.861 1.947 30.885", "Si 5.781 5.762 32.262", "Si 5.784 0.014 33.573", "Ge 0.012 3.849 35.063", "Si 0.013 5.848 36.375", "Si 1.940 1.072 37.633", "Si 0.012 5.763 30.904", "Si 1.941 1.954 32.251", "Si 1.963 3.852 33.658", "Si 3.861 0.003 34.922", "Si 3.862 1.873 36.382", "Si 5.782 6.360 37.607", "Si 0.011 1.954 30.896", "Si 1.942 5.763 32.261", "Si 1.937 0.015 33.573", "Si 3.862 3.848 35.069", "Si 3.863 5.827 36.356", "Si 5.783 1.072 37.632", "Si 5.778 5.859 39.928", "Si 3.861 7.670 40.114", "Co 1.938 3.902 41.120", "Si 3.863 3.861 42.510", "Si 1.940 5.733 42.582", "Co 0.013 1.969 43.843", "Co 3.861 1.753 38.711", "Si 5.787 1.854 39.978", "Si 3.863 3.625 39.961", "Co 1.937 7.674 41.353", "Si 3.863 0.022 42.612", "Si 1.938 1.966 42.547", "Co 0.015 5.756 43.854", "Si 1.944 5.859 39.927", "Si 0.012 7.670 40.115", "Co 5.788 3.902 41.120", "Si 0.014 3.862 42.509", "Si 5.790 5.732 42.582", "Co 3.863 1.968 43.844", "Co 0.012 1.749 38.713", "Si 1.937 1.854 39.978", "Si 0.013 3.622 39.959", "Co 5.788 7.674 41.352", "Si 0.013 0.022 42.612", "Si 5.788 1.965 42.547", "Co 3.865 5.756 43.854", "Si 1.938 1.944 45.159", "Si 0.014 3.858 45.178", "Co 5.789 0.015 46.458", "Si 1.940 5.785 45.158", "Si 0.014 0.015 45.158", "Co 5.789 3.866 46.470", "Si 5.788 1.945 45.159", "Si 3.864 3.858 45.178", "Co 1.939 0.015 46.458", "Si 5.789 5.786 45.159", "Si 3.864 0.015 45.158", "Co 1.939 3.865 46.470", "Si 0.015 0.023 47.765", "Si 5.789 1.938 47.775", "Co 3.865 5.795 49.070", "Si 5.789 5.793 50.373", "Si 3.864 0.018 50.375", "Co 1.940 3.868 51.663", "Si 3.865 3.868 52.956", "Si 1.940 5.793 52.956", "Si 0.015 3.866 47.769", "Si 5.789 5.790 47.771", "Co 3.864 1.941 49.075", "Si 5.789 1.942 50.370", "Si 3.864 3.868 50.375", "Co 1.940 0.018 51.663", "Si 3.865 0.019 52.956", "Si 1.940 1.943 52.956", "Si 3.864 0.022 47.765", "Si 1.939 1.938 47.775", "Co 0.015 5.795 49.071", "Si 1.940 5.793 50.373", "Si 0.015 0.018 50.375", "Co 5.789 3.868 51.663", "Si 0.015 3.868 52.956", "Si 5.790 5.793 52.956", "Si 3.864 3.865 47.769", "Si 1.940 5.790 47.771", "Co 0.015 1.942 49.075", "Si 1.940 1.942 50.370", "Si 0.015 3.868 50.375", "Co 5.789 0.018 51.663", "Si 0.015 0.019 52.956", "Si 5.790 1.943 52.956"]}, "run_times": ["r²SCAN relaxation in our DFT code, 24 runs (170 to 340 atoms): 140 to 619 s each on 16 vCPUs (AMD EPYC).", "search of the dopant's sites with the learned potential PET-MAD (170 atoms): 549 s on 16 vCPUs (Intel Xeon).", "r²SCAN single point in our DFT code, 28 runs (2 to 340 atoms): 3 to 777 s each on 16 vCPUs (AMD EPYC).", "HSE06 single point in our DFT code, 7 runs (170 atoms): 287 to 604 s each on 32 vCPUs (AMD EPYC).", "run in our DFT code that needed a larger machine, 3 runs (170 atoms): 399 to 419 s each on 32 vCPUs (AMD EPYC).", "HSE06 single point in our DFT code, 3 runs (170 atoms): 369 to 420 s each on 60 vCPUs (AMD EPYC, Intel Xeon).", "r²SCAN band edges of a bulk crystal in our DFT code, 2 runs (2 atoms): 5 s each on 16 vCPUs (AMD EPYC).", "HSE06 band edges of a bulk crystal in our DFT code (2 atoms): 7 s on 16 vCPUs (AMD EPYC)."]}